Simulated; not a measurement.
{"formula": "BaSi6N8", "space_group": "Imm2", "property": "phonon spectrum", "method": {"name": "harmonic phonons by finite displacements in r²SCAN", "program": "The DFT code for the forces and phonopy 4.13 for the interpolation, with our own scripts for the force constants and sums", "known_error": "In our tests of r²SCAN on insulators without moments, the highest optical frequency at Γ, without any longitudinal shift, was typically 1.3% from the measured one (91 crystals) and the entropy at 298 K 1.2% (62), with nine in ten within about 6 and 4%, but one soft polar mode was 30% too low."}, "notes": ["The force constants are from frozen waves at 10 distinct wavevectors, on a superlattice that is at least 15 Å across.", "The LO–TO splitting is from Born charges and ε∞ found by perturbation theory with r²SCAN.", "The optical frequencies at Γ are without the shift of the longitudinal modes.", "The sums over the modes are given whether or not the crystal survives to each temperature, and leave out anharmonicity and thermal expansion.", "An instability between the calculated wavevectors could be missed, as could a weak one to a uniform strain.", "The Debye temperature is that of a Debye spectrum with the same mean frequency, and can lie far from the usual one, which rests on the sound waves.", "The dispersion's lines are in the reciprocal axes of the conventional cell, and run from Γ up to the wave that doubles the primitive cell. A point with * is interpolated, which is least sure for the lowest branches, and can make a real mode imaginary. At ζ = 0 the longitudinal modes have their shift for that direction.", "Wavevectors q are in the reciprocal axes of the conventional cell. After ≡ comes the shortest equivalent one.", "The remaining notes are on the crystal's structure and ground state.", "The gap in r²SCAN is typically 20 to 30% too narrow, by our tests."], "values": {"has_imaginary_modes": false, "highest_frequency_cm-1": 1191, "optical_frequencies_at_gamma_cm-1": [94, 99, 104, 239, 284, 285, 300, 317, 331, 332, 335, 365, 390, 407, 418, 438, 452, 463, 485, 491, 519, 587, 590, 626, 627, 666, 711, 780, 810, 831, 834, 852, 855, 869, 903, 909, 934, 942, 945, 950, 1105, 1138], "highest_longitudinal_frequency_at_gamma_cm-1": 1191, "frequencies_at_zone_boundary_cm-1": {"q = (1/2, 1/2, 0)": [74, 78, 103, 147, 160, 204, 205, 207, 232, 265, 270, 312, 346, 370, 386, 394, 409, 421, 428, 458, 467, 487, 494, 560, 584, 591, 606, 645, 649, 752, 754, 816, 832, 841, 849, 876, 886, 908, 908, 914, 945, 985, 993, 1137, 1152], "q = (0, 0, 1) ≡ (0, 1, 0)": [77, 84, 92, 93, 146, 221, 223, 240, 252, 275, 279, 298, 320, 321, 376, 402, 428, 439, 454, 467, 478, 488, 516, 526, 529, 605, 607, 623, 672, 747, 783, 821, 837, 838, 840, 852, 863, 877, 918, 921, 931, 1007, 1034, 1091, 1175], "q = (1/2, 0, 1/2)": [82, 85, 89, 205, 212, 235, 236, 259, 262, 270, 294, 319, 322, 331, 348, 365, 388, 397, 417, 439, 474, 487, 523, 538, 542, 576, 612, 668, 671, 754, 777, 828, 836, 842, 852, 866, 866, 895, 936, 942, 971, 988, 992, 1113, 1125], "q = (0, 1/2, 1/2)": [83, 83, 93, 154, 195, 217, 232, 250, 272, 286, 304, 332, 335, 343, 352, 378, 389, 411, 413, 439, 441, 467, 504, 548, 581, 600, 621, 643, 646, 755, 781, 834, 836, 844, 848, 860, 863, 900, 934, 945, 970, 984, 986, 1108, 1135]}, "dispersion_cm-1": {"(ζ, 0, 0)": {"ζ = 0": [0, 0, 0, 94, 104, 117, 239, 284, 285, 300, 317, 332, 335, 354, 365, 390, 407, 418, 438, 452, 463, 485, 498, 519, 587, 590, 626, 627, 666, 720, 780, 810, 831, 834, 855, 869, 903, 909, 934, 941, 945, 950, 1038, 1105, 1138], "ζ = 1/2*": [74, 82, 93, 131, 151, 188, 198, 229, 233, 269, 314, 315, 341, 364, 369, 381, 424, 437, 441, 447, 467, 481, 487, 536, 592, 598, 601, 646, 647, 752, 764, 812, 834, 835, 857, 861, 895, 903, 911, 919, 937, 995, 1027, 1097, 1158], "ζ = 1": [77, 84, 92, 93, 146, 221, 223, 240, 252, 275, 279, 298, 320, 321, 376, 402, 428, 439, 454, 467, 478, 488, 516, 526, 529, 605, 607, 623, 672, 747, 783, 821, 837, 838, 840, 852, 863, 877, 918, 921, 931, 1007, 1034, 1091, 1175]}, "(0, ζ, 0)": {"ζ = 0": [0, 0, 0, 94, 99, 119, 239, 284, 285, 300, 323, 331, 332, 335, 365, 390, 412, 418, 438, 452, 483, 485, 491, 519, 587, 621, 626, 627, 669, 711, 780, 830, 831, 834, 852, 855, 869, 904, 909, 942, 945, 950, 985, 1138, 1191], "ζ = 1/2*": [67, 72, 96, 111, 113, 193, 210, 237, 266, 273, 292, 305, 308, 362, 392, 401, 421, 429, 447, 459, 468, 486, 513, 519, 578, 602, 613, 626, 670, 727, 778, 826, 833, 845, 847, 854, 860, 895, 913, 925, 935, 979, 1011, 1119, 1183], "ζ = 1": [77, 84, 92, 93, 146, 221, 223, 240, 252, 275, 279, 298, 320, 321, 376, 402, 428, 439, 454, 467, 478, 488, 516, 526, 529, 605, 607, 623, 672, 747, 783, 821, 837, 838, 840, 852, 863, 877, 918, 921, 931, 1007, 1034, 1091, 1175]}, "(0, 0, ζ)": {"ζ = 0": [0, 0, 0, 99, 104, 109, 246, 284, 285, 303, 317, 331, 332, 335, 365, 390, 407, 418, 443, 463, 467, 486, 491, 519, 590, 602, 627, 627, 666, 711, 782, 810, 831, 852, 855, 868, 903, 909, 934, 942, 944, 950, 1014, 1105, 1138], "ζ = 1/2*": [84, 85, 90, 189, 194, 214, 236, 248, 287, 295, 309, 313, 317, 338, 341, 377, 380, 410, 421, 440, 449, 456, 536, 544, 560, 610, 615, 635, 652, 756, 783, 831, 839, 843, 850, 862, 862, 896, 937, 943, 971, 988, 988, 1108, 1130], "ζ = 1": [77, 84, 92, 93, 146, 221, 223, 240, 252, 275, 279, 298, 320, 321, 376, 402, 428, 439, 454, 467, 478, 488, 516, 526, 529, 605, 607, 623, 672, 747, 783, 821, 837, 838, 840, 852, 863, 877, 918, 921, 931, 1007, 1034, 1091, 1175]}}, "density_of_states": {"bin_width_cm-1": 100, "percent_of_modes": [7, 5, 13, 12, 14, 7, 7, 4, 15, 11, 2, 4]}, "mean_frequency_cm-1": 559, "mean_frequency_by_element_cm-1": {"Ba": 89, "Si": 523, "N": 645}, "debye_temperature_of_the_mean_frequency_K": 1072, "widest_gap_cm-1": 53, "branch_groups": [{"branches": 29, "range_cm-1": [0, 679], "kinetic_energy_percent": {"Si": 48, "N": 41, "Ba": 10}}, {"branches": 2, "range_cm-1": [711, 784], "kinetic_energy_percent": {"Si": 58, "N": 42}}, {"branches": 12, "range_cm-1": [810, 1038], "kinetic_energy_percent": {"N": 80, "Si": 20}}, {"branches": 2, "range_cm-1": [1091, 1191], "kinetic_energy_percent": {"N": 80, "Si": 20}}], "zero_point_energy_meV_per_atom": 103.9, "vibrational_free_energy_meV_per_atom": {"50 K": 104, "100 K": 103, "200 K": 98, "298 K": 88, "600 K": 29, "1000 K": -99}, "vibrational_entropy_J_per_K_mol_atoms": {"50 K": 0.7, "100 K": 2.5, "200 K": 7.3, "298 K": 12.2, "600 K": 24.8, "1000 K": 36.2}, "isochoric_heat_capacity_J_per_K_mol_atoms": {"50 K": 1.5, "100 K": 4.3, "200 K": 10.0, "298 K": 14.5, "600 K": 21.0, "1000 K": 23.3}, "isochoric_specific_heat_at_298_K_J_per_g_K": 0.519, "mean_on_site_force_constant_N_per_m": {"Ba": 76, "Si": 549, "N": 417}, "rms_displacement_along_one_axis_at_298_K_Å": {"Ba": 0.086, "Si": 0.053, "N": 0.067}, "rms_displacement_along_one_axis_at_0_K_Å": {"Ba": 0.038, "Si": 0.039, "N": 0.051}, "rms_displacement_by_axis_at_298_K_Å": {"Ba": {"a": 0.086, "b": 0.084, "c": 0.089}, "Si": {"a": 0.053, "b": 0.055, "c": 0.051}, "N": {"a": 0.066, "b": 0.07, "c": 0.064}}}, "structure": {"cell": {"a": 7.938, "b": 9.356, "c": 4.841}, "sites": [["Ba", "2a", 0, 0, 0], ["Si", "4d", 0, 0.3715, 0.4835], ["Si", "8e", 0.2011, 0.3392, 0.9884], ["N", "4c", 0.2154, 0, 0.5445], ["N", "4d", 0, 0.3176, 0.1386], ["N", "8e", 0.1794, 0.2982, 0.6371]], "relaxed_in": "r²SCAN", "starting_structure": "a calculated one from the Materials Project"}, "ground_state": {"method": "r²SCAN", "program": "dft", "energy_above_hull_meV_per_atom": 0, "magnetic_order": "none"}, "notes_on_the_results": {"notes": ["The zone's boundary is listed only where a wave doubles the cell. The softest mode there has 98% of its kinetic energy on Ba, and moves the atoms mostly along c. Ba moves furthest."]}, "run_times": {"this_property": ["r²SCAN single point, 27 runs (15 atoms, 96 k-points): 18 to 26 s each on 4 vCPUs, summing to 9.6 min.", "r²SCAN single point, 196 runs: from 7 s (30 atoms, 48 k-points) to 44 s (90 atoms, 16 k-points) on 16 vCPUs, summing to 55 min.", "r²SCAN DFPT permittivity and Born charges with their ground state (15 atoms, 45 k-points, further k-points of its own for the field's response): 8 s on 16 vCPUs (AMD EPYC).", "phonopy, phonon spectrum and thermal properties from given force constants (15 atoms): 12 s on 4 vCPUs (Intel Xeon).", "phonopy, phonon density of states from given force constants (15 atoms): 5 s on 4 vCPUs (Intel Xeon).", "phonopy, phonon dispersion from given force constants (15 atoms): 2 s on 4 vCPUs (Intel Xeon).", "Together these used 15 vCPU-hours."]}}